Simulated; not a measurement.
{"formula": "CaPd12B4", "space_group": "Im-3", "property": "Bader charges", "method": {"name": "r²SCAN, with Bader's analysis of the density", "program": "our DFT code", "known_error": "In our tests on over 100 crystals, our DFT code's and VASP's mean charges of an element differed by 0.01 e in the median, and by about 0.3 e at most, in perchlorates, where our DFT code's match a calculation with all the electrons."}, "notes": ["A Bader charge is not an oxidation state: in a salt it's usually smaller, and in an alloy it also counts how the atoms share the space.", "Our own script averages the atoms' charges, and gives any maximum of the density on a bond between two like atoms of a non-metal or metalloid to those atoms.", "Electrons between the atoms, as in an electride, count as an atom's unless the density has a maximum there."], "values": {"mean_charges_e": {"Ca": 1.35, "Pd": -0.18, "B": 0.21}, "mean_basin_volumes_Å3": {"Ca": 11.2, "Pd": 17.0, "B": 6.5}}, "structure": {"cell": {"a": 7.837}, "sites": [["Ca", "2a", 0, 0, 0], ["Pd", "24g", 0, 0.1811, 0.3226], ["B", "8c", 0.25, 0.25, 0.25]], "relaxed_in": "r²SCAN", "starting_structure": "a calculated one from the Alexandria database"}, "ground_state": {"method": "r²SCAN", "program": "our DFT code", "energy_above_hull_meV_per_atom": 68, "magnetic_order": "none"}, "run_times": {"this_property": ["Our DFT code, r²SCAN single point with Bader charges (17 atoms, 8×8×8 k-mesh): 37 s on 4 vCPUs (Intel Xeon)."]}}